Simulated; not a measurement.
{"formula": "C36H42O2", "space_group": "P-1", "property": "effective masses", "method": {"name": "r²SCAN+rVV10 without spin–orbit coupling or phonons, as the bare bands' conductivity masses, averaged over each edge's carriers at 300 K", "program": "The DFT code and BoltzTraP2 26.3.1"}, "notes": ["A carrier's mass is the harmonic mean over directions.", "The distance to the next band is the least at one k-point, among the states within 0.1 eV of the edge.", "A density-of-states mass gives the effective density of states at 300 K, and can lie under the conductivity mass where a band isn't parabolic.", "Values are capped at 50 mₑ. A heavier mass is only rough, and the interpolation's noise can make it far too light.", "Coordinates of k are in the reciprocal axes of the conventional cell.", "The remaining notes are on the crystal's structure and ground state.", "In a crystal of molecules, the gap in r²SCAN+rVV10 was typically 35 to 45% narrower than by G₀W₀ in our tests."], "caution": "Some of these results are doubtful; see the notes after them.", "structure": {"cell": {"a": 7.365, "b": 9.152, "c": 9.672, "alpha": 87.66, "beta": 76.86, "gamma": 88.59}, "sites": [["C", "2i", 0.0029, 0.3371, 0.1195], ["C", "2i", 0.0321, 0.1038, 0.2404], ["C", "2i", 0.0334, 0.4264, 0.9945], ["C", "2i", 0.0577, 0.8353, 0.6342], ["C", "2i", 0.0662, 0.1893, 0.1129], ["C", "2i", 0.0901, 0.6042, 0.7501], ["C", "2i", 0.1208, 0.688, 0.6246], ["C", "2i", 0.1245, 0.3732, 0.8657], ["C", "2i", 0.1599, 0.1384, 0.9783], ["C", "2i", 0.1891, 0.2274, 0.8572], ["C", "2i", 0.2189, 0.6239, 0.4858], ["C", "2i", 0.2234, 0.7235, 0.355], ["C", "2i", 0.3252, 0.6553, 0.2174], ["C", "2i", 0.3437, 0.7601, 0.0887], ["C", "2i", 0.3931, 0.1808, 0.4454], ["C", "2i", 0.4223, 0.2787, 0.3119], ["C", "2i", 0.4471, 0.6923, 0.9516], ["C", "2i", 0.4737, 0.7956, 0.8216], ["H", "2i", 0.0781, -0.0097, 0.2387], ["H", "2i", 0.0811, 0.9029, 0.5375], ["H", "2i", 0.0801, 0.7529, 0.3482], ["H", "2i", 0.1541, 0.52, 0.4734], ["H", "2i", 0.2099, 0.0261, 0.9711], ["H", "2i", 0.2045, 0.7968, 0.0781], ["H", "2i", 0.2618, 0.1859, 0.7559], ["H", "2i", 0.2532, 0.5566, 0.1999], ["H", "2i", 0.2921, 0.8261, 0.3655], ["H", "2i", 0.2868, 0.3187, 0.2961], ["H", "2i", 0.3167, 0.2395, 0.5374], ["H", "2i", 0.3125, 0.0847, 0.435], ["H", "2i", 0.3625, 0.5934, 0.4912], ["H", "2i", 0.3378, 0.8365, 0.8066], ["H", "2i", 0.3724, 0.5954, 0.9329], ["H", "2i", 0.4172, 0.8582, 0.1065], ["H", "2i", 0.416, 0.3481, 0.0358], ["H", "2i", 0.4647, 0.6183, 0.2274], ["H", "2i", 0.4485, 0.1083, 0.1614], ["H", "2i", 0.474, 0.858, 0.5335], ["H", "2i", 0.4991, 0.376, 0.326], ["O", "2i", 0.1542, 0.4605, 0.7433]], "relaxed_in": "r²SCAN+rVV10", "starting_structure": "a measured one from the Crystallography Open Database"}, "values": {"electron_mass_mₑ": 2.8, "electron_masses_by_direction_mₑ": {"along b": 1.0, "at 7° from c": 16, "at 6° from the normal to the bc plane": "over 50"}, "electron_density_of_states_mass_mₑ": 4.6, "effective_density_of_conduction_states_at_300_K_per_cm3": 2.4e+20, "conduction_bottom_at": "zone-boundary point k = (0, 0.5, 0)", "distance_to_the_next_conduction_band_eV": 0.44, "hole_mass_mₑ": 19, "hole_masses_by_direction_mₑ": {"at 8° from the normal to the ab plane": 8.6, "at 9° from a": 42, "at 7° from the normal to the ac plane": "over 50"}, "hole_density_of_states_mass_mₑ": 9.5, "effective_density_of_valence_states_at_300_K_per_cm3": 7.3e+20, "valence_top_at": "zone-boundary point k = (0.5, 0, 0)", "distance_to_the_next_valence_band_eV": 1.0}, "ground_state": {"method": "r²SCAN+rVV10", "program": "dft", "energy_above_hull_meV_per_atom": 99, "magnetic_order": "none"}, "notes_on_the_results": {"notes": ["Electrons, whose edge lies at the zone-boundary point k = (0, 0.5, 0): 1.00 mₑ along b, 15.5 at 7° from c and 56 at 6° from the normal to the bc plane, with a harmonic mean of 2.76. Their density-of-states mass, with all bands and valleys, is 4.56 mₑ. At the edge's own wavevector, the next band lies 0.58 eV higher. Among the states within 0.1 eV of the edge, that vertical distance falls to about 0.44 eV.", "Holes, whose edge lies at the zone-boundary point k = (0.5, 0, 0): 8.56 mₑ at 8° from the normal to the ab plane, 42.0 at 9° from a and 67 at 7° from the normal to the ac plane, with a harmonic mean of 19.3. Their density-of-states mass, with all bands and valleys, is 9.50 mₑ. At the edge's own wavevector, the next band lies 1.37 eV lower. Among the states within 0.1 eV of the edge, that vertical distance falls to about 1.00 eV.", "The remaining notes are on the crystal's structure and ground state.", "Its volume ends 5% smaller than in the measured structure from which it began. The calculation leaves out thermal and zero-point expansion."], "on_the_method": {"known_error": "We have no test on crystals of molecules or on bands as narrow as its holes', whose masses depend strongly on the functional, and whose real carriers often hop as small polarons."}}, "run_times": {"this_property": ["r²SCAN+rVV10 single point with band energies, 5 runs (80 atoms, 20 k-points): from 16 s (bands at 50 k-points) to 78 s (bands at 320 k-points) on 16 vCPUs, summing to 4.5 min.", "BoltzTraP2, band interpolation and Boltzmann transport (80 atoms, 2 bands, 567 irreducible k-points): 5 s on 4 vCPUs (AMD EPYC).", "Together these used 72 vCPU-minutes."]}}